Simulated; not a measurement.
{"formula": "Pu2SeF4", "space_group": "R-3m", "property": "orbital make-up of the electronic states", "method": {"name": "r²SCAN+U (U = 1 eV on Pu), with Löwdin's projections of the states", "program": "dft", "known_error": "We haven't tested it with a U on an f shell, and without a U another choice of orbitals often changes a share by 10 to 60% of itself, and typically moves a centre by 0.1 eV, or by 0.3 for an early metal's d and 0.7 for a metal's p."}, "notes": ["The DFT code projects the states on free atoms' orbitals, made orthogonal by Löwdin's method, and our own script averages over energy, so counts and shares are approximate.", "A shell's centre is the mean energy of the middle 80% of its filled states, over all its element's atoms, and its marks are the means around their 10% and 90% points. Its count includes its share of the bonds, so a formally empty shell has one too.", "What a shell has below the lowest energy that is counted, as in the 2s bands of N, O and F, is left out, so its count can be short.", "Energies are from the valence-band top, and states are counted down to −12 eV. A shell may have gaps between its marks, so its centre is a mean and needn't be a level. Weight in a distant band can pull a mark far out, and the centre too.", "The U lowers the filled states of the shell that it acts on and raises the empty ones, so these figures depend on its size.", "In reality the 5f states of Pu are much changed by spin–orbit coupling and by correlation, which are left out, so their figures are only a rough guide.", "The shares of the highest filled and the lowest empty state are means over any states that are degenerate with them. Those within 0.3 eV can differ, since a flatter band nearby can outweigh that state.", "The rest of the states lies in shells that aren't named, such as most elements' outer s, or in no orbital, as between the atoms. Most metals' empty p shells aren't projected on, so their neighbours' counts and shares take in part of that weight.", "The d shell of Pu is wide enough to take in part of the neighbours' states, so its weight in the filled states can be too high.", "These states are calculated without spin–orbit coupling, which would split Se 4p.", "The remaining notes are on the crystal's structure and ground state.", "With spin–orbit coupling a gap in r²SCAN+U is usually too narrow, so it needn't be nearer the real one than the gap without.", "r²SCAN+U can choose the wrong magnetic order, or give one to a crystal that really has none."], "caution": "The crystal's structure or ground state is in some doubt; see the notes after the results.", "structure": {"cell": {"a": 4.124, "c": 22.785}, "sites": [["Pu", "6c", 0, 0, 0.2432], ["Se", "3a", 0, 0, 0], ["F", "6c", 0, 0, 0.1392], ["F", "6c", 0, 0, 0.4324]], "relaxed_in": "r²SCAN+U (U = 1 eV on Pu)", "starting_structure": "a calculated one from the Alexandria database"}, "values": {"filled_shells": {"Pu 6d": {"electrons_per_atom": 1.2, "centre_eV": -5.09, "lower_mark_eV": -9.9, "upper_mark_eV": -1.3}, "Pu 5f": {"electrons_per_atom": 5.2, "centre_eV": -0.97, "lower_mark_eV": -2.5, "upper_mark_eV": -0.3}, "Se 4p": {"electrons_per_atom": 4.6, "centre_eV": -1.77, "lower_mark_eV": -2.6, "upper_mark_eV": -0.6}, "F 2p": {"electrons_per_atom": 5.5, "centre_eV": -5.72, "lower_mark_eV": -7.0, "upper_mark_eV": -4.6}}, "shares_within_0.3_eV_of_the_valence_band_top_percent": {"Pu 5f": 73, "Se 4p": 19, "Pu 6d": 4, "F 2p": 3, "the rest": 2}, "shares_within_0.3_eV_of_the_conduction_band_bottom_percent": {"Pu 5f": 94, "F 2p": 2, "Pu 6d": 2, "Se 4p": 1, "the rest": 1}, "shares_of_the_highest_filled_state_percent": {"Pu 5f": 52, "Se 4p": 39, "Pu 6d": 5, "F 2p": 3, "the rest": 1}, "shares_of_the_lowest_empty_state_percent": {"Pu 5f": 89, "Pu 6d": 5, "Se 4p": 3, "F 2p": 1, "the rest": 3}}, "ground_state": {"method": "r²SCAN+U", "program": "dft", "energy_above_hull_meV_per_atom": 0, "magnetic_order": "antiferromagnetic"}, "notes_on_the_results": {"notes": ["The remaining notes are on the crystal's structure and ground state.", "The ground state's moments on plutonium are the spins alone, without the orbital moments that spin–orbit coupling brings. The real moments on plutonium, and their order, may be quite different, or they may vanish.", "The electrons with a U may settle in several states, and this is the lowest that a search found in this cell."]}, "run_times": {"this_property": ["r²SCAN+U single point with density of states (14 atoms, 7×7×7 k-mesh, 16×16×16 k-mesh for the density of states, spin-polarised): 96 s on 16 vCPUs (Intel Xeon)."]}}